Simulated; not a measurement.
{"formula": "C9H12O5", "space_group": "P-1", "property": "refractive index and optical absorption", "method": {"name": "r²SCAN+rVV10 by independent particles, moved to HSE06's gap, without excitons, local fields, phonons or spin–orbit coupling", "program": "dft", "known_error": "In our tests on three crystals of molecules or rare-gas atoms the refractive index was 6 to 9% too high, partly because their relaxed cells are denser than the measured ones."}, "notes": ["Local fields, which are strong in a molecule or a molecular ion, would lower the index most along its bonds, and can halve the birefringence, though they hardly changed a carbonate's.", "The onsets rest on HSE06's gap, which is too narrow in such crystals, and leave out excitons, which lower a real edge and so take back much of that error, or reverse it. In our two tests, that gap lay 0.3 and 0.4 eV above the measured edge of absorption.", "Coordinates of k are in the reciprocal axes of the conventional cell.", "The remaining notes are on the crystal's structure and ground state.", "In a crystal of molecules, the gap in r²SCAN+rVV10 was typically 35 to 45% narrower than by G₀W₀ in our tests."], "values": {"refractive_index_at_long_wavelengths": 1.61, "electronic_permittivity": 2.59, "refractive_index_at_589_nm": 1.62, "refractive_index_at_589_nm_by_polarisation": {"at 14° from c": 1.57, "at 45° from b": 1.63, "at 39° from a": 1.67}, "birefringence_at_long_wavelengths": 0.101, "birefringence_at_589_nm": 0.106, "abbe_number": 67, "onset_of_direct_absorption_at_1_per_μm_eV": 6.3, "onset_above_band_gap_eV": 0.1, "onset_of_direct_absorption_at_10_per_μm_eV": 7.11, "direct_absorption_at_589_nm_per_μm": 0, "efficiency_of_an_ideal_solar_cell_0.5_μm_thick_by_direct_absorption_percent": 0.0}, "structure": {"cell": {"a": 5.568, "b": 7.619, "c": 10.235, "alpha": 101.99, "beta": 96.64, "gamma": 90.94}, "sites": [["C", "2i", -0.0037, 0.1573, 0.1489], ["C", "2i", 0.1654, 0.1399, 0.8219], ["C", "2i", 0.1631, 0.7137, 0.6016], ["C", "2i", 0.1566, 0.4498, 0.1623], ["C", "2i", 0.222, 0.945, 0.8265], ["C", "2i", 0.2645, 0.0457, 0.6233], ["C", "2i", 0.305, 0.8761, 0.6842], ["C", "2i", 0.4, 0.2514, 0.8291], ["C", "2i", 0.4716, 0.1833, 0.6855], ["H", "2i", 0.0352, 0.1962, 0.8888], ["H", "2i", 0.1028, 0.5821, 0.2097], ["H", "2i", 0.2, 0.4707, 0.5067], ["H", "2i", 0.2047, 0.449, 0.0619], ["H", "2i", 0.2234, 0.0199, 0.5144], ["H", "2i", 0.3095, 0.4085, 0.2238], ["H", "2i", 0.3698, 0.9335, 0.9037], ["H", "2i", 0.3632, 0.3942, 0.8468], ["H", "2i", 0.3518, 0.876, 0.3138], ["H", "2i", 0.4708, 0.2909, 0.6299], ["H", "2i", 0.4955, 0.8454, 0.6935], ["H", "2i", 0.463, 0.7711, 0.0913], ["O", "2i", 0.0511, 0.6691, 0.8456], ["O", "2i", 0.0609, 0.1236, 0.6844], ["O", "2i", 0.0587, 0.2918, 0.4256], ["O", "2i", 0.1895, 0.0952, 0.1264], ["O", "2i", 0.2999, 0.5797, 0.5608]], "relaxed_in": "r²SCAN+rVV10", "starting_structure": "a measured one from the Crystallography Open Database"}, "ground_state": {"method": "r²SCAN+rVV10", "program": "dft", "energy_above_hull_meV_per_atom": 192, "magnetic_order": "none"}, "notes_on_the_results": {"notes": ["Every transition is moved up by 1.33 eV, which makes the least direct gap 6.20 eV, as in HSE06. That is also its band gap.", "The transition across r²SCAN+rVV10's least direct gap, at the zone-boundary point k = (0, 0.5, −0.5), is forbidden or nearly so: its Kane energy 2|p|²/m is under 0.01 eV. The first transition at that point whose mean Kane energy is 1 eV or more lies 2.28 eV higher.", "Some polarisation reaches 1 per μm at 6.29 eV, and at 6.97 eV all of them do, a spread of 0.69 eV. The first polarisation lies at 27° from b and the last at 46° from c, 87° apart. In between, the strongest absorption falls back to 0.87 per μm, at 6.88 eV.", "Up to 13 eV, the mean ε₂, smoothed by 0.1 eV, has peaks of 0.41 at 7.2 eV, 1.9 at 8.3 eV and 1.7 at 8.8 eV.", "The remaining notes are on the crystal's structure and ground state.", "Its volume ends 8% smaller than in the measured structure from which it began. The calculation leaves out thermal and zero-point expansion."]}, "run_times": {"this_property": ["HSE06 single point with band energies (52 atoms, 18 k-points, bands at 7 k-points): 25 s on 16 vCPUs (AMD EPYC).", "r²SCAN+rVV10 single point with independent-particle optics (52 atoms, 48 k-points, 24-point k-mesh for the optics, 190 bands, k·p interpolation between the k-points): 25 s on 16 vCPUs (AMD EPYC).", "r²SCAN+rVV10 single point with independent-particle optics (52 atoms, 48 k-points, 1 k-point for the optics, 79 empty bands): 25 s on 16 vCPUs (AMD EPYC).", "Together these used 20 vCPU-minutes."]}}